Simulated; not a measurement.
{"formula": "RbAmCl6", "space_group": "C2/m", "property": "magnetic ground state among collinear orders", "method": {"name": "r²SCAN+rVV10", "program": "dft", "known_error": "On compounds of Ce, Yb and the actinides in our tests, it told rightly whether a magnet has a net moment or is an antiferromagnet in 29 of 41, and gave moments to 30 of 43 that have no magnetic order."}, "notes": ["The moments are spins alone, and a site's is that within a sphere whose radius is about 0.4 of its atom's shortest bond.", "A label such as Cl1 counts that element's sites, in the structure's order.", "The values with spin–orbit coupling rest on a further run, with no atom moved and the spins started along c. All the others leave it out.", "Nearly all the compounds of Am from which the hull is built are copies of like elements' compounds, so a missing competing phase is likelier than usual.", "A partly filled 5f shell has several states in r²SCAN, and a calculation can end in one that is up to 0.1 eV per atom above the lowest, with another gap and another ranking of the magnetic orders. In our tests against measurement, r²SCAN bound trivalent americium too weakly, by about 0.8 eV for each Am atom, and tetravalent by 0.4. So it can make americium divalent where it really isn't.", "The moments on americium are the spins alone, without the orbital moment, which opposes the spin and is usually as large or larger. The real moments on americium, and their order, may be quite different, or they may vanish.", "r²SCAN puts the filled 5f levels of americium too high and the empty ones too low, so the real gap may be much wider than r²SCAN's, as it was by 1.5 to 2 eV in our tests of three dioxides."], "caution": "Some of these results are doubtful; see the notes after them.", "structure": {"cell": {"a": 8.111, "b": 9.737, "c": 6.283, "beta": 105.98}, "sites": [["Rb", "2a", 0, 0, 0], ["Am", "2d", 0, 0.5, 0.5], ["Cl", "4i", 0.2124, 0, 0.5792], ["Cl", "8j", 0.1101, 0.3191, 0.7901]], "relaxed_in": "r²SCAN+rVV10", "starting_structure": "a guess, made by putting other elements into another crystal's structure, with its cell estimated from like compounds, by learned potentials and a fit to DFT's volumes"}, "values": {"magnetic_order": "antiferromagnetic", "kind_of_order_is_decided_in_this_method": true, "net_moment_μB_per_formula_unit": 0.0, "site_moments_μB": {"Am": [4.73, -4.73], "Cl1": [0.14, -0.14], "Cl2": [0.13, -0.13]}, "with_spin_orbit": {"sizes_of_spin_moments_μB": {"Am": 4.46}}, "without_it_on_the_same_k_points": {"sizes_of_spin_moments_μB": {"Am": 4.73}}, "list_of_orders": [{"order": "the ground state's order (spins opposed in 2/3 of the Am–Am pairs at 6.32 Å)", "energy_meV_per_magnetic_atom": -13.6}, {"order": "spins opposed in 1/3 of the Am–Am pairs at 6.32 Å", "energy_meV_per_magnetic_atom": -12.5}, {"order": "spins opposed in all of the Am–Am pairs at 6.32 Å", "energy_meV_per_magnetic_atom": -2.9}, {"order": "parallel spins", "energy_meV_per_magnetic_atom": 0}]}, "ground_state": {"method": "r²SCAN+rVV10", "program": "dft", "energy_above_hull_meV_per_atom": 94}, "notes_on_the_results": {"notes": ["By their coarse meshes of k-points, the list's energies can be several meV off.", "The crystal's structure is within 0.1 Å of space group R-3m.", "Spins are parallel out to 6.28 Å, and opposed in all of the Am–Am pairs at 6.34 Å and in 2/3 at 8.10 Å. The spins form alternating (010) layers, 4.9 Å apart. With its spins parallel, the net moment is 4.00 μB per formula unit, which counts the spin outside the spheres too.", "This is the lowest state found from four collinear starts. The list's distances and energies, per Am, are from rougher runs with fewer k-points, on the structure relaxed from parallel spins. With the two compared states relaxed and with the full k-points, this state lies 14.7 meV per Am below parallel spins."]}}